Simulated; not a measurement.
{"fragment": "SiCl3", "formula": "SiCl3", "covered_by": "Cl*, 8 in the cell, or 5.1 a nm²", "face": "PtSi(011)", "about": "Part of a network of reactions for the thermal atomic layer deposition of PtSi on itself. The slab was cut from the crystal at rev-vdW-DF2's lattice (a = 5.657, b = 3.626, c = 5.967 Å), and is 8.2 Å thick, with its lowest 50% of atoms held and Si outermost. In rev-vdW-DF2 it had the lowest surface energy of 37 endings of 9 low-index faces that aren't polar, each in its smallest cell, at chemical potentials midway between those of the film's equilibria with its two neighbouring solids. In rev-vdW-DF2's tests of this slab with Cl, CO and an adatom, a finer k-mesh than the energies' moved an energy of adsorption by up to 0.02 eV (1.4%), and more held layers by 0.11 eV (9.7%), where the percentages are of those energies' mean size.", "method": "Plane-wave PAW DFT in our DFT code. rev-vdW-DF2 made the structures and vibrations, from starts that learned potentials proposed, and r²SCAN+rVV10, optB88-vdW and RPBE are single points on those structures. optB88-vdW is close kin to rev-vdW-DF2, so their agreement shows little. RPBE has no dispersion, so it binds large fragments too weakly, to the slab and to each other. A star marks what is adsorbed. Energies are electronic, with no zero-point energy unless they say so. PET-MAD ran with D3 dispersion. The slab is Pt48Si48, with its lowest 48 atoms held, in a cell of 1.58 nm² by 25 Å, with a dipole correction. Its k-mesh is 2×2 shifted for structures and 2×2 shifted for energies, which are extrapolated from a Gaussian smearing of 0.2 eV. Each energy had a search for lower electronic states. rev-vdW-DF2's also tested for a magnet, and the other methods have spin only where it found one. In a bond or a structure the slab's atoms are marked (s) and the layer's (l), and z is from the slab's highest atom under the layer alone. Atoms count as bonded within 1.22 times the sum of their covalent radii plus 0.1 Å, and hollows of different stacking aren't told apart. Wavenumbers are with the slab held still, so by the reduced mass the stretch of a bond to one of its atoms is too low, by up to about half where that atom is much the lighter. The layer is held still too, so the stretch of a heavy atom's bond to one of its light atoms can be several times too low. The layer's copies are spectators, and whatever the equation names is added to them. Every structure has that same count, which stay whole on the slab but are arranged anew, and its energy is taken against the layer alone, as its own search arranged it, which needn't be the lowest way. What is added can squeeze the spectators into the rest of a small cell, which can cost more than on a wide face at this coverage. Only a metal atom that is added, bare or in a complex, may bond to spectators, and not if one of its ligands is their like. Any other bond to one counts as another species, and so as another step. Whether such a layer would form, or last at a process's temperature, isn't tested here.", "the_layer_alone_in_rev-vdW-DF2": {"copies_by_their_bonds": {"Cl to 1 Si": 8}}, "known_errors": ["Against 9 binding energies of H, O and small molecules on Ru, Rh and Ir, derived from measurements, the mean absolute error was 0.33 eV (29% of the mean size) in rev-vdW-DF2, 0.49 (43%) in r²SCAN+rVV10, 0.33 (29%) in optB88-vdW and 0.29 (25%) in RPBE. In rev-vdW-DF2, all of them were too strong. RPBE's error is mostly that of NH₃ and two alkanes, which it binds too weakly or not at all. In rev-vdW-DF2, 7 differences between them of over 0.2 eV (0.61 on average) were 25% off, and 100% had the right sign. So rev-vdW-DF2 missed our pass mark (0.2 eV and 25%, with differences under 50% off and 85% right in sign). Trends between faces are barely tested. No measured case had a halogen, a precursor or a large ligand, or was on Mo or a compound.", "That check is of clean faces. Among spectators only two values were checked, water's binding among O on Ru and CO's barrier to burning among O on Rh (with 0.44 of a layer, against the measured 0.5), and the mean absolute error was 0.18 eV (20% of the mean size) in rev-vdW-DF2, 0.33 (37%) in r²SCAN+rVV10, 0.18 (21%) in optB88-vdW and 0.27 (30%) in RPBE. These are too few for a pass.", "A lower arrangement may exist. A fragment that is no step's reactant has seldom had such a start.", "Of 161 random states and tops on covered faces, a search twice as long from another seed found one lower by over 0.1 eV for 29 (18%), by 1.12 eV at most, and only a higher one for 25. It found one for 1 of the 2 that had none.", "In 14 random cases with no spin in the narrower cells, VASP's r²SCAN+rVV10 gave the saddles' heights over their two ends within 0.008 eV of this program's on average (1.0% of their mean size), and 0.04 eV at worst."], "search": "The learned potential PET-MAD relaxed 64 starts, and then 32 changes to the lowest. Some were set aside, as a spectator rose out of contact with the slab (16 starts); it broke up (2 starts). Another learned potential relaxed the lowest again. DFT relaxed 5 of the proposed structures.", "reaction": "3 HCl(g) + SiH4(g) → SiCl3* + 3.5 H2(g)", "its_energy_eV": {"covered": {"rev-vdW-DF2": -2.06, "r²SCAN+rVV10": -2.14, "optB88-vdW": -2.31, "RPBE": -0.57, "range": "1.74 eV, 98% of their mean size (0.25 eV without RPBE)", "signs": "agree"}, "clean": {"rev-vdW-DF2": -3.49, "r²SCAN+rVV10": -3.76, "optB88-vdW": -3.63, "RPBE": -2.57}}, "rise_from_the_clean_face_eV": {"rev-vdW-DF2": 1.44, "r²SCAN+rVV10": 1.62, "optB88-vdW": 1.33, "RPBE": 2.0, "range": "0.67 eV, 42% of their mean size (0.29 eV without RPBE)", "signs": "agree"}, "in_rev-vdW-DF2": {"bonded": "Si to 1 Si", "bonded_on_the_clean_face": "Si to 1 Si", "bonds_to_the_slab_Å": {"Si2–Si(s)": [2.37]}, "own_bonds_Å": {"Cl1–Si2": 2.05, "Si2–Cl3": 2.05, "Si2–Cl4": 2.05}, "bader_charge_e": -0.07, "bader_charges_e": {"Cl1": -0.72, "Si2": 2.08, "Cl3": -0.71, "Cl4": -0.72}, "work_function_eV": {"the_layer_alone": 5.5, "with_it": 5.56}, "wavenumbers_cm-1": "39 44 48 92 93 106 175 176 286 483 553 559", "to_the_nearest_spectators_Å": ["Cl4–Cl(l) 3.48", "Cl1–Cl(l) 3.48", "Cl1–Cl(l) 3.63"], "structure_Å": "Cl1 0.00 0.00 2.77; Si2 -0.14 1.99 2.30; Cl3 -1.60 2.88 3.43; Cl4 1.67 2.85 2.76; Si(s) -0.64 2.30 0.01; Cl(l) 5.08 2.90 2.03; Cl(l) 1.32 -3.13 2.02; Cl(l) -3.55 0.05 1.99"}, "doubts": ["Some of these results are doubtful; see the notes after them."], "notes_on_the_results": {"doubts": ["SiCl3*, with the layer, moves an atom of the slab by about 0.76 Å, so it doesn't simply lie on the face as that was cut."]}, "run_times": ["a search for a fragment's layers with the learned potential PET-MAD (120 atoms): 2,849 s on 16 vCPUs (AMD EPYC).", "anneals by molecular dynamics, and relaxations with a learned potential, and not DFT (104 atoms): 83 s on one shared H100.", "relaxations with a learned potential, and not DFT, 2 runs (104 to 108 atoms): 1 s each on one shared H100.", "rev-vdW-DF2 relaxation of a slab in our DFT code, 7 runs (104 to 108 atoms): 90 to 232 s each on 16 vCPUs (AMD EPYC, Intel Xeon).", "rev-vdW-DF2 single point on a slab in our DFT code, with a search for lower electronic states, 3 runs (104 to 108 atoms): 36 to 382 s each on 16 vCPUs (AMD EPYC).", "a search for a fragment's poses with the learned potential PET-MAD (100 atoms): 474 s on 16 vCPUs (Intel Xeon).", "a search for a fragment's poses among spectators with the learned potential PET-MAD (108 atoms): 320 s on 16 vCPUs (AMD EPYC).", "r²SCAN+rVV10 single point on a slab in our DFT code, with a search for lower electronic states, 2 runs (104 to 108 atoms): 174 to 220 s each on 16 vCPUs (AMD EPYC).", "optB88-vdW single point on a slab in our DFT code, with a search for lower electronic states, 2 runs (104 to 108 atoms): 60 to 147 s each on 16 vCPUs (AMD EPYC, Intel Xeon).", "RPBE single point on a slab in our DFT code, with a search for lower electronic states, 2 runs (104 to 108 atoms): 27 to 50 s each on 16 vCPUs (AMD EPYC).", "rev-vdW-DF2 force constants of an adsorbate by finite differences in our DFT code (108 atoms): 624 s on 16 vCPUs (AMD EPYC)."]}